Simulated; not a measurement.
{"material": "amorphous SiO₂/largely crystalline HfO₂ with an oxide layer of 75% Mg and 25% Ge", "family": "dipole layers between amorphous silica and largely crystalline hafnia", "design": {"dopant": "Ge", "codopant": "Mg", "share": 75}, "added_cations_1e14_per_cm2": {"Ge": 1.81, "Mg": 5.44}, "method": "Learned potentials made this structure. NEP89 quenched the two films, and PET-MAD relaxed them, and then, with every mass set to 25 u, melted the middle of the stack at 5000 K, held it at 3200 K for 4.5 ps, cooled it to 1400 K in 9 ps and then to 100 K, and relaxed it. r²SCAN at 500 eV (PAW, Γ point, dipole correction) then relaxed it for up to 12 steps, towards 0.12 eV/Å. Atoms tagged 0 stayed where the potentials put them, and those tagged 2 moved as one body. The undoped stacks' and crystalline oxides' values were calculated beforehand in the DFT code, with the same PAW files. A threshold shift is the vacuum step of a blank, which is the same stack with a layer of HfO₂, less this stack's.", "check_against_measurements": "This method missed its check: for six elements, differences between mean shifts were 0.32 V off, where 0.25 was allowed and predicting no change gives 0.44. That supports a large change's direction, and not its size. The other quantities are unchecked. No measured shift was compared for Ge.", "limits": "There is no silicon channel, gate metal or fixed charge, and the layer was put at the interface by hand. The potentials have no explicit long-range electrostatics. PET-MAD's energies favour large dipoles more than r²SCAN's do, so it probably exaggerates differences between layers. The slab's free faces can set its gap. The melt's height is fixed by an assumed volume for each oxide, which the added thickness mostly repeats.", "note": "This is one small glass. Its step scatters from glass to glass by 0.6 to 1.2 V, depending on the layer, so only the mean of many is a prediction. A state's shares are as the DFT code divides it among the atoms, and another division would give other shares.", "zero_of_the_shifts": "The blank only adds HfO₂ to HfO₂, which should shift nothing, yet its vacuum step lies 0.26 ± 0.05 V from that of the stack with no layer, for an unknown cause. So the zero of these shifts is unsure by about that much, and those from the blank were mostly more negative than the measured ones.", "threshold_shift_of_all_cells_V": {"mean": -0.305, "standard_error": 0.086, "cells": 127, "mean_from_the_stack_with_no_layer": -0.042}, "r2SCAN": {"vacuum_step_hafnia_less_silica_eV": -0.707, "slab_gap_eV": 3.952, "highest_filled_state_shares": {"Si": 0.03, "O": 0.95, "Hf": 0.02, "Mg": 0.01, "Ge": 0.0}, "lowest_empty_state_shares": {"Si": 0.08, "O": 0.52, "Hf": 0.32, "Mg": 0.05, "Ge": 0.02}, "threshold_shift_V": -1.159, "largest_force_left_eV_per_angstrom": 1.13, "dopants": {"Ge": {"effective_coordination_number": 3.96, "oxygen_bond_angstrom": 1.747, "share_of_its_oxygens_on_Si": 0.25, "share_of_its_oxygens_on_Hf": 0.38}, "Mg": {"effective_coordination_number": 4.1, "oxygen_bond_angstrom": 2.003, "share_of_its_oxygens_on_Si": 0.33, "share_of_its_oxygens_on_Hf": 0.62}}, "Si_O_Si_bridges": 43, "oxygens_on_one_Si": 10, "O_O_bonds": 0}, "structure_from_the_learned_potentials": {"cell_angstrom": [10.5, 10.5, 28.0], "elements": "Si O O O O Si O Si O O O O O O O O Si O O O O Si Si O Si Si Si Si O O O O O O O O O Si O O O Si Si O O O Si O Si Si Si Si O O Si O O O O O O O Si Si O O Si Si O Si O O O O O O O Hf O O O O O O Hf Hf Hf Hf Hf Hf Hf O O Hf Hf Hf Hf Hf Hf Hf Hf Hf Hf O O O O O Hf O O O Hf O O Hf O O O O O O O O O O O O O Hf O O Hf O O O O O Hf O O O O O Mg Mg Mg O Mg O O Ge O O O O Ge Mg O O O Mg", "tags": "000001100110010111111111100010001000000110111110011101001001010011111110221112121112121112222121111112212212211121221112221222122211222211122112111111111111111111", "positions_angstrom": [[9.438, 1.567, 7.191], [3.667, 6.087, 7.35], [10.252, 8.343, 5.57], [7.912, 2.169, 7.344], [0.241, 3.894, 8.472], [1.693, 6.924, 11.618], [4.474, 2.534, 10.928], [0.986, 3.529, 7.099], [6.335, 0.138, 7.105], [7.0, 5.887, 11.427], [4.439, 10.275, 10.736], [3.45, 8.221, 8.874], [4.907, 9.695, 5.213], [0.809, 1.56, 11.066], [9.073, 8.654, 8.07], [3.478, 1.675, 13.087], [9.801, 8.779, 11.642], [6.615, 0.963, 11.398], [1.018, 5.998, 10.407], [9.069, 8.061, 15.478], [2.852, 8.04, 11.312], [6.169, 6.936, 10.485], [7.178, 1.898, 12.62], [9.096, 7.659, 10.773], [10.336, 5.104, 9.565], [6.342, 1.71, 7.46], [2.511, 9.424, 8.283], [1.383, 8.343, 5.774], [0.375, 0.128, 13.609], [2.467, 2.821, 7.221], [5.47, 8.047, 7.154], [5.261, 2.635, 6.644], [7.227, 5.817, 14.95], [9.355, 0.16, 6.41], [1.267, 4.969, 6.424], [10.402, 2.577, 6.335], [9.43, 6.233, 8.81], [3.481, 10.419, 5.625], [10.253, 1.352, 8.585], [1.798, 10.341, 9.36], [5.088, 6.349, 9.433], [2.72, 5.62, 6.104], [3.675, 3.097, 12.221], [9.237, 4.422, 10.554], [5.788, 1.601, 8.996], [3.948, 8.395, 17.229], [3.404, 5.439, 13.825], [7.583, 8.795, 5.825], [6.082, 9.27, 6.29], [5.299, 1.19, 10.484], [4.15, 8.978, 11.744], [8.704, 7.591, 9.208], [2.229, 6.995, 5.34], [10.078, 9.91, 10.547], [9.071, 9.065, 6.481], [2.196, 9.582, 5.055], [4.353, 4.383, 12.936], [1.453, 8.596, 7.38], [3.56, 4.339, 5.437], [7.106, 7.673, 9.387], [3.37, 10.364, 7.266], [8.833, 9.291, 12.834], [4.518, 7.212, 8.163], [3.714, 2.834, 6.124], [2.704, 4.826, 15.088], [9.007, 5.049, 13.004], [9.284, 0.186, 13.618], [8.135, 4.676, 11.716], [0.123, 6.446, 17.979], [0.454, 0.608, 9.866], [3.996, 9.456, 13.284], [3.457, 1.497, 5.194], [0.34, 9.849, 20.918], [3.844, 2.075, 21.127], [7.022, 3.514, 17.181], [2.353, 0.585, 18.318], [0.358, 8.957, 17.395], [7.343, 0.603, 22.507], [10.251, 5.782, 15.17], [7.338, 9.848, 20.92], [5.575, 3.295, 19.306], [2.432, 5.835, 18.39], [2.091, 3.417, 19.409], [5.59, 7.009, 22.938], [7.099, 4.695, 18.747], [3.842, 0.601, 22.506], [8.956, 2.344, 17.219], [7.359, 10.229, 18.818], [1.477, 1.739, 12.957], [2.091, 8.44, 21.403], [9.091, 3.193, 21.423], [9.089, 4.567, 22.892], [2.092, 1.753, 22.942], [9.162, 7.682, 17.513], [5.591, 8.439, 21.403], [0.364, 10.383, 18.745], [2.17, 1.986, 16.734], [5.512, 2.06, 17.311], [1.938, 7.584, 17.447], [3.833, 4.501, 18.841], [3.893, 9.765, 18.779], [7.34, 5.859, 22.517], [3.84, 5.86, 22.517], [5.676, 8.702, 19.313], [9.09, 7.008, 22.938], [5.589, 9.814, 22.87], [9.138, 3.43, 15.497], [2.089, 4.567, 22.892], [5.592, 3.191, 21.424], [2.109, 3.467, 12.118], [7.298, 8.926, 17.172], [9.055, 0.86, 19.033], [0.34, 5.859, 22.516], [8.515, 0.131, 15.048], [3.839, 4.599, 20.938], [0.342, 0.603, 22.506], [1.456, 2.32, 14.898], [4.167, 1.041, 16.098], [5.41, 0.662, 18.748], [0.34, 4.601, 20.936], [5.59, 4.568, 22.891], [7.341, 4.601, 20.937], [2.146, 8.678, 19.269], [0.341, 2.078, 21.127], [9.094, 9.812, 22.871], [2.09, 7.009, 22.936], [6.292, 1.688, 13.912], [3.841, 7.323, 21.121], [0.34, 7.322, 21.119], [9.091, 8.438, 21.403], [9.14, 3.723, 18.894], [0.913, 3.641, 17.132], [2.093, 3.192, 21.423], [9.092, 1.751, 22.945], [7.34, 7.322, 21.12], [7.343, 2.077, 21.128], [7.745, 6.403, 18.003], [7.357, 1.067, 17.19], [0.605, 4.654, 18.758], [5.594, 1.752, 22.945], [2.092, 9.814, 22.871], [5.341, 5.75, 18.48], [8.987, 8.778, 19.234], [3.836, 9.848, 20.918], [4.721, 0.65, 14.185], [0.341, 7.501, 14.472], [3.83, 8.302, 14.973], [2.184, 6.053, 12.859], [0.908, 4.23, 15.264], [7.217, 3.401, 11.998], [6.208, 8.694, 14.65], [8.716, 5.016, 14.769], [8.762, 1.498, 12.842], [0.513, 7.9, 12.361], [5.478, 7.926, 11.603], [1.967, 7.829, 15.494], [7.67, 9.14, 15.41], [5.872, 7.468, 17.785], [0.197, 1.228, 17.174], [3.773, 3.2, 17.332], [4.407, 6.656, 14.151], [6.237, 6.892, 13.683]]}, "structure_after_r2SCAN": {"cell_angstrom": [10.5, 10.5, 28.0], "elements": "Si O O O O Si O Si O O O O O O O O Si O O O O Si Si O Si Si Si Si O O O O O O O O O Si O O O Si Si O O O Si O Si Si Si Si O O Si O O O O O O O Si Si O O Si Si O Si O O O O O O O Hf O O O O O O Hf Hf Hf Hf Hf Hf Hf O O Hf Hf Hf Hf Hf Hf Hf Hf Hf Hf O O O O O Hf O O O Hf O O Hf O O O O O O O O O O O O O Hf O O Hf O O O O O Hf O O O O O Mg Mg Mg O Mg O O Ge O O O O Ge Mg O O O Mg", "tags": "000001100110010111111111100010001000000110111110011101001001010011111110221112121112121112222121111112212212211121221112221222122211222211122112111111111111111111", "positions_angstrom": [[9.438, 1.567, 7.191], [3.667, 6.087, 7.35], [10.252, 8.343, 5.57], [7.912, 2.169, 7.344], [0.241, 3.894, 8.472], [1.675, 7.041, 11.573], [4.088, 2.702, 10.503], [0.986, 3.529, 7.099], [6.335, 0.138, 7.105], [7.038, 6.083, 11.469], [4.36, 10.404, 10.58], [3.45, 8.221, 8.874], [4.907, 9.695, 5.213], [0.9, 1.611, 10.984], [9.073, 8.654, 8.07], [3.441, 1.912, 12.771], [9.782, 8.861, 11.576], [5.986, 1.379, 11.85], [1.006, 6.048, 10.4], [9.36, 8.267, 15.323], [2.829, 8.166, 11.271], [6.167, 7.036, 10.451], [6.986, 2.255, 12.829], [9.15, 7.686, 10.729], [10.33, 5.112, 9.564], [6.342, 1.71, 7.46], [2.511, 9.424, 8.283], [1.383, 8.343, 5.774], [0.192, 0.342, 13.422], [2.467, 2.821, 7.221], [5.47, 8.047, 7.154], [5.261, 2.635, 6.644], [7.475, 5.892, 14.908], [9.355, 0.16, 6.41], [1.267, 4.969, 6.424], [10.402, 2.577, 6.335], [9.43, 6.233, 8.81], [3.481, 10.419, 5.625], [10.253, 1.352, 8.585], [1.787, 10.314, 9.358], [5.121, 6.355, 9.42], [2.72, 5.62, 6.104], [3.433, 3.316, 11.866], [9.163, 4.44, 10.498], [5.93, 1.637, 9.076], [4.322, 8.724, 17.098], [3.507, 5.553, 13.601], [7.583, 8.795, 5.825], [6.082, 9.27, 6.29], [5.08, 1.393, 10.448], [4.146, 9.112, 11.617], [8.712, 7.591, 9.188], [2.229, 6.995, 5.34], [10.028, 10.004, 10.497], [9.071, 9.065, 6.481], [2.196, 9.582, 5.055], [4.239, 4.587, 12.445], [1.453, 8.596, 7.38], [3.56, 4.339, 5.437], [7.125, 7.714, 9.347], [3.37, 10.364, 7.266], [8.71, 9.391, 12.652], [4.518, 7.212, 8.163], [3.714, 2.834, 6.124], [2.986, 4.769, 14.849], [9.155, 5.193, 12.89], [9.103, 0.322, 13.388], [8.16, 4.832, 11.708], [0.516, 6.773, 17.815], [0.479, 0.639, 9.839], [4.112, 9.639, 13.144], [3.457, 1.497, 5.194], [0.763, 10.282, 20.736], [4.268, 2.509, 20.944], [7.436, 3.802, 16.966], [2.718, 0.95, 18.185], [0.754, 9.26, 17.187], [7.766, 1.036, 22.325], [10.519, 5.954, 15.014], [7.762, 10.282, 20.738], [6.012, 3.72, 19.231], [2.858, 6.106, 18.191], [2.532, 3.737, 19.199], [6.014, 7.443, 22.756], [7.478, 4.985, 18.537], [4.266, 1.035, 22.324], [9.415, 2.673, 17.158], [7.714, 10.644, 18.587], [1.435, 1.877, 12.918], [2.514, 8.874, 21.221], [9.515, 3.627, 21.24], [9.513, 5.001, 22.71], [2.516, 2.186, 22.76], [9.55, 8.013, 17.396], [6.015, 8.873, 21.22], [0.731, 10.686, 18.564], [2.568, 2.268, 16.583], [5.98, 2.248, 16.436], [2.345, 7.885, 17.343], [4.304, 4.709, 18.609], [4.29, 10.172, 18.58], [7.764, 6.293, 22.335], [4.264, 6.293, 22.335], [6.08, 9.157, 19.145], [9.514, 7.442, 22.756], [6.013, 10.247, 22.688], [9.522, 3.567, 15.26], [2.512, 5.001, 22.709], [6.016, 3.625, 21.241], [1.87, 3.667, 12.06], [7.611, 9.202, 17.025], [9.431, 1.252, 18.876], [0.764, 6.292, 22.334], [8.302, 0.235, 14.77], [4.263, 5.033, 20.756], [0.765, 1.036, 22.324], [1.643, 2.413, 14.8], [4.246, 1.212, 15.716], [5.753, 1.042, 18.114], [0.764, 5.034, 20.754], [6.014, 5.001, 22.709], [7.765, 5.035, 20.754], [2.529, 9.059, 19.099], [0.765, 2.511, 20.945], [9.517, 10.246, 22.689], [2.513, 7.442, 22.754], [6.316, 2.17, 14.309], [4.265, 7.757, 20.939], [0.764, 7.756, 20.937], [9.515, 8.872, 21.221], [9.544, 4.091, 18.756], [1.22, 3.914, 16.981], [2.516, 3.625, 21.241], [9.516, 2.185, 22.762], [7.764, 7.756, 20.938], [7.767, 2.511, 20.946], [8.148, 6.763, 17.952], [7.87, 1.375, 16.922], [1.046, 4.996, 18.587], [6.018, 2.186, 22.763], [2.516, 10.248, 22.689], [5.718, 6.037, 18.16], [9.406, 9.208, 19.032], [4.26, 10.281, 20.736], [4.713, 0.934, 13.813], [0.68, 7.643, 14.398], [4.199, 8.432, 14.816], [2.16, 6.242, 12.871], [1.129, 4.358, 15.073], [7.107, 3.691, 12.126], [6.364, 8.575, 14.602], [8.994, 5.167, 14.676], [8.486, 1.626, 12.663], [0.52, 8.05, 12.307], [5.467, 8.116, 11.427], [2.335, 7.96, 15.378], [7.837, 9.142, 15.26], [6.232, 7.812, 17.701], [0.575, 1.485, 17.01], [4.34, 3.391, 17.075], [4.558, 6.729, 13.877], [6.439, 6.842, 13.62]]}, "run_times": ["melt and quench of 2 cells with the learned potential PET-MAD, 64 runs (162 atoms): 1,965 to 5,062 s each on 4 vCPUs (AMD EPYC, Intel Xeon).", "r²SCAN relaxation, 128 runs (162 atoms): 95 to 1,274 s each on 16 vCPUs (AMD EPYC, Intel Xeon).", "HSE06 single point, 3 runs (162 atoms): 422 to 584 s each on 16 vCPUs (AMD EPYC)."]}